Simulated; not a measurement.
{"formula": "Ni2TaGa", "space_group": "Fm-3m", "property": "lattice thermal conductivity", "of": {"temperature_K": 300}, "method": {"name": "the phonons' Boltzmann equation with three-phonon, four-phonon and isotope scattering but none by electrons, and wave-like tunnelling between branches, on forces from r²SCAN", "program": "The DFT code, phono3py 4.13 and FourPhonon 1.3, with our own scripts for the force constants", "known_error": "In our test on six metals, against the lattice's part in published calculations that have the electrons' scattering, three came within 15% and three were about 2 to 4 times too high, and four carbides and nitrides that we checked for their high values were 4 to 9 times too high."}, "notes": ["The conductivity is a mean over directions, for the perfect lattice as it is at 0 K, whether or not that survives to this temperature.", "The force constants were fitted to the forces in 72 randomly displaced supercells, without the long-range forces of Born charges, which need a gap.", "In r²SCAN the crystal has no gap, or one of under 0.1 eV. Heat that electrons carry, which is most of a good metal's, is left out, and so is their scattering of phonons. In our test, InAs, InSb and black phosphorus, whose calculated gaps are under 0.1 eV, came within 13% of their measured conductivities. Cu, TiC and θ-TaN came within 15% of the lattice's part in published calculations that have that scattering, but W was 4 times as high. Al was about 2 to 3.5 times as high as published even without it.", "The strongest bonds set the cubic forces' share, which says little of a loosely held atom.", "The carriers' medians are weighted by the heat that each mode carries, and that of the free path needn't be the product of the other two. These medians follow whichever modes still carry the heat, so more scattering can raise them.", "Branches are counted from the lowest at each wavevector.", "The phonons' mesh has 3,375 wavevectors, and a listed mode's share of the heat is that of all its equivalent wavevectors together. The modes nearest Γ also stand for the longer waves that the mesh misses, so their shares, and those of the lowest frequencies, depend on the mesh. The four-phonon rates are sampled at random, so the lifetime and share of a mode that is scattered mostly that way can be far off.", "Tunnelling between branches is in the conductivity, and is left out of the shares of the heat and of the medians. Tunnelling isn't calculated again for any figure in grains, with one isotope or without four-phonon scattering.", "The grains' walls are taken to scatter every phonon.", "The heat capacity and the diffusivity too are the vibrations' alone.", "The supercells' electrons are smeared by 0.2 eV, which weakens any anomaly that comes from the Fermi surface.", "Wavevectors q are in the reciprocal axes of the conventional cell.", "The values leave out spin–orbit coupling.", "The remaining notes are on the crystal's structure and ground state.", "A real form can lie above another if it is made at high pressure or temperature. DFT can also misrank two forms, as r²SCAN puts rutile above anatase, and hcp Co above bcc."], "caution": "Some of these results are doubtful; see the notes after them.", "values": {"conductivity_W_per_m_K": 2.0, "isotopically_pure_conductivity_W_per_m_K": 2.0, "conductivity_in_100_nm_grains_W_per_m_K": 1.8, "lattice_thermal_diffusivity_mm2_per_s": 0.66, "isochoric_heat_capacity_MJ_per_m3_K": 3.05, "heat_carriers": {"median_free_path_nm": 3.2, "median_speed_km_per_s": 2.4, "median_lifetime_ps": 1.5, "percent_of_heat_capacity_that_carries_half_the_heat": 2.2}, "frequency_below_which_heat_is_carried_cm-1": {"50%": 57, "90%": 158}, "percent_of_heat_by_frequency_cm-1": {"0 to 40": 34, "40 to 60": 22, "60 to 80": 10, "80 to 100": 5, "100 to 120": 4, "120 to 140": 8, "140 to 160": 8, "160 to 180": 8, "over 180": 2}, "percent_of_heat_by_branch": {"1": 28, "2": 15, "3": 29, "4": 4, "5": 6, "6": 6, "7 to 12": 12}, "modes_that_carry_the_most_heat": [{"branch": 3, "at": "q = (2/15, 0, 0)", "equivalent_wavevectors": 6, "frequency_cm-1": 32, "speed_km_per_s": 4.3, "lifetime_ps": 26, "percent_of_heat": 6.9}, {"branch": 3, "at": "q = (1/15, 1/15, 1/15)", "equivalent_wavevectors": 8, "frequency_cm-1": 35, "speed_km_per_s": 5.2, "lifetime_ps": 12, "percent_of_heat": 6.4}, {"branch": 1, "at": "q = (1/5, 1/15, 1/15)", "equivalent_wavevectors": 24, "frequency_cm-1": 26, "speed_km_per_s": 3.1, "lifetime_ps": 7.7, "percent_of_heat": 3.1}, {"branch": 3, "at": "q = (1/5, 1/15, 1/15)", "equivalent_wavevectors": 24, "frequency_cm-1": 60, "speed_km_per_s": 4.7, "lifetime_ps": 3.2, "percent_of_heat": 3.1}, {"branch": 3, "at": "q = (2/15, 2/15, 0)", "equivalent_wavevectors": 12, "frequency_cm-1": 53, "speed_km_per_s": 4.8, "lifetime_ps": 4.6, "percent_of_heat": 2.5}, {"branch": 1, "at": "q = (4/15, 2/15, 0)", "equivalent_wavevectors": 24, "frequency_cm-1": 30, "speed_km_per_s": 3.5, "lifetime_ps": 4.7, "percent_of_heat": 2.2}, {"branch": 2, "at": "q = (1/5, 1/15, 1/15)", "equivalent_wavevectors": 24, "frequency_cm-1": 33, "speed_km_per_s": 2.7, "lifetime_ps": 5.4, "percent_of_heat": 1.7}, {"branch": 1, "at": "q = (2/15, 0, 0)", "equivalent_wavevectors": 6, "frequency_cm-1": 22, "speed_km_per_s": 2.9, "lifetime_ps": 14, "percent_of_heat": 1.6}], "heat_capacity_weighted_anharmonic_linewidth_percent_of_frequency": 7.0, "cubic_forces_at_classical_thermal_displacements_percent_of_harmonic": 18, "four_phonon_percent_of_heat_carrying_phonons_scattering": 20, "tunnelling_percent_of_conductivity": 17}, "structure": {"cell": {"a": 5.922}, "sites": [["Ni", "8c", 0.25, 0.25, 0.25], ["Ta", "4a", 0, 0, 0], ["Ga", "4b", 0.5, 0.5, 0.5]], "relaxed_in": "r²SCAN", "starting_structure": "a measured one from the Crystallography Open Database"}, "ground_state": {"method": "r²SCAN", "program": "dft", "energy_above_hull_meV_per_atom": 37, "magnetic_order": "none"}, "notes_on_the_results": {"notes": ["The conductivity would be 23% higher without four-phonon scattering, and unchanged in the relaxation-time approximation.", "Our own correction for the longest sound waves, which phono3py's mesh samples poorly, gives 8% of the conductivity.", "At 300 K its phonons are strongly damped. Heat then also shifts their frequencies, which is left out, and can change the value by a third or more.", "A separate calculation of its harmonic spectrum, by frozen waves, found no imaginary mode at its own wavevectors.", "The remaining notes are on the crystal's structure and ground state.", "The crystal lies 37 meV per atom above another structure of this formula, one from Alexandria in space group P6_3/mmc."]}, "run_times": {"this_property": ["Drawing of randomly displaced supercells: 1 s on 4 vCPUs (Intel Xeon).", "r²SCAN single point, 74 runs: from 28 s (16 atoms, 96 k-points) to 3.5 min (32 atoms, 120 k-points) on 16 vCPUs, summing to 89 min.", "r²SCAN single point, 2 runs (16 atoms, 90 k-points): 1.8 min each on 4 vCPUs (Intel Xeon).", "phono3py and FourPhonon, phonon Boltzmann transport with three-phonon scattering and randomly sampled four-phonon processes, after a fit of force constants to given forces (4 atoms, 3,375 three-phonon q-points): 90 s on 16 vCPUs (Intel Xeon).", "Together these used 24 vCPU-hours."]}}